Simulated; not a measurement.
{"formula": "Rb2NpF7", "space_group": "C2/c", "property": "Bader charges", "method": {"name": "r²SCAN+U (U = 1 eV on Np), with Bader's analysis of the density", "program": "our DFT code", "known_error": "In our tests on over 100 crystals, our DFT code's and VASP's mean charges of an element differed by 0.01 e in the median, and by about 0.3 e at most, in perchlorates, where our DFT code's match a calculation with all the electrons."}, "notes": ["A Bader charge is not an oxidation state: in a salt it's usually smaller, and in an alloy it also counts how the atoms share the space.", "Our own script averages the atoms' charges, and gives any maximum of the density on a bond between two like atoms of a non-metal or metalloid to those atoms.", "The values leave out spin–orbit coupling.", "The remaining notes are on the crystal's structure and ground state.", "The ground state's moments on neptunium are the spins alone, without the orbital moments that spin–orbit coupling brings. The real moments on neptunium, and their order, may be quite different, or they may vanish.", "With spin–orbit coupling a gap in r²SCAN+U is usually too narrow, so it needn't be nearer the real one than the gap without.", "r²SCAN+U can choose the wrong magnetic order, or give one to a crystal that really has none."], "caution": "The crystal's structure or ground state is in some doubt; see the notes after the results.", "values": {"mean_charges_e": {"Rb": 0.93, "Np": 3.12, "F": -0.71}, "mean_basin_volumes_Å3": {"Rb": 25.1, "Np": 13.3, "F": 14.1}}, "structure": {"cell": {"a": 14.023, "b": 6.952, "c": 8.078, "beta": 124.4}, "sites": [["Rb", "8f", 0.1717, 0.01, 0.115], ["Np", "4e", 0, 0.4734, 0.25], ["F", "4e", 0, 0.1559, 0.25], ["F", "8f", 0.0743, 0.3732, 0.0808], ["F", "8f", 0.1104, 0.2905, 0.7904], ["F", "8f", 0.1702, 0.3804, 0.4807]], "relaxed_in": "r²SCAN+U (U = 1 eV on Np)", "starting_structure": "a calculated one from the Alexandria database"}, "ground_state": {"method": "r²SCAN+U", "program": "our DFT code", "energy_above_hull_meV_per_atom": 0, "magnetic_order": "ferromagnetic", "kind_of_order_is_decided_in_this_method": false}, "notes_on_the_results": {"notes": ["The remaining notes are on the crystal's structure and ground state.", "The magnetic order is undecided, since the lowest states are too close to rank with confidence."]}, "run_times": {"this_property": ["Our DFT code, r²SCAN+U single point with Bader charges (20 atoms, 128 k-points, spin-polarised): 59 s on 16 vCPUs (Intel Xeon)."]}}